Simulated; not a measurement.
{"formula": "MgCoRhGa", "space_group": "F-43m", "property": "relaxed structure and formation energy", "method": {"name": "r²SCAN", "program": "dft", "known_error": "On magnetic metals in our tests, it missed measured formation enthalpies by 0.08 eV per atom and volumes by 2% on average."}, "notes": ["A learned potential took the relaxation's first steps, and DFT finished it. No distortion of lower symmetry was looked for, except any that an order of spins or orbitals brings, so the crystal may be unstable against one.", "The hull is built from a list of measured and predicted phases of these elements, in the same method. Most of those were relaxed by a learned potential and then loosely by DFT, which in a few left the potential's cell as it was.", "In our tests the cohesive energies of 22 transition metals missed by 0.4 eV per atom on average, and a compound carries its elements' errors in proportion.", "The states at the Fermi level are averaged over about 0.1 eV.", "Our list of phases has no other structure of this formula, so none was compared.", "r²SCAN puts the magnetic metals Cr, Fe and Co too low in energy beside many of their compounds, so one that has been made can seem unstable, most of all where that element is among its competing phases. In our tests, the formation energies of CoSb, Co₂P, Zr₂Co, HfCo₂, FeGe, FeSi and Cr₃Si lay about 0.1 to 0.2 eV per atom above measured ones, but those of Pt's alloys with Cr or Fe (CrPt₃, FePt, FePt₃ and Fe₃Pt) lay about as far below.", "r²SCAN can give a metal moments that are too large, or that the real one lacks, and can choose the wrong order."], "structure": {"cell": {"a": 5.993}, "sites": [["Mg", "4a", 0, 0, 0], ["Co", "4c", 0.25, 0.25, 0.25], ["Rh", "4d", 0.75, 0.75, 0.75], ["Ga", "4b", 0.5, 0.5, 0.5]], "relaxed_in": "r²SCAN", "before_relaxation": {"source": "a calculated one from the Open Quantum Materials Database", "space_group": "F-43m", "cell": {"a": 5.988}, "sites": [["Mg", "4a", 0, 0, 0], ["Co", "4c", 0.25, 0.25, 0.25], ["Rh", "4d", 0.75, 0.75, 0.75], ["Ga", "4b", 0.5, 0.5, 0.5]]}}, "values": {"formation_energy_eV_per_atom": -0.377, "energy_above_hull_meV_per_atom": 82, "cohesive_energy_eV_per_atom": 4.06, "band_gap_eV": 0.0, "states_at_fermi_level_per_eV_per_atom": 0.26, "unenhanced_sommerfeld_coefficient_mJ_per_K2_per_mol_of_atoms": 0.61, "density_g_per_cm3": 7.9, "volume_Å3_per_atom": 13.45, "magnetic_order": "antiferromagnetic", "kind_of_order_is_decided_in_this_method": true, "net_moment_μB_per_formula_unit": 0.0, "dimensions_of_bonding": 3, "is_polar": false, "nearest_neighbours_Å": {"Co–Ga": 2.59, "Mg–Co": 2.59, "Mg–Rh": 2.59}, "neighbours": {"Mg": "4 Co at 2.59 Å, 4 Rh at 2.59 Å and 6 Ga at 3.00 Å", "Co": "4 Ga at 2.59 Å, 4 Mg at 2.59 Å and 6 Rh at 3.00 Å", "Rh": "4 Mg at 2.59 Å, 4 Ga at 2.59 Å and 6 Co at 3.00 Å", "Ga": "4 Co at 2.59 Å, 4 Rh at 2.59 Å and 6 Mg at 3.00 Å"}, "lowest_mixture_of_other_formulas": [{"formula": "Mg2Co3Ga", "space_group": "R-3m", "share_of_atoms": 0.5, "formation_energy_eV_per_atom": -0.141, "structure_is_from": "our own calculations"}, {"formula": "MgRh3Ga2", "space_group": "P-3m1", "share_of_atoms": 0.5, "formation_energy_eV_per_atom": -0.778, "structure_is_by_analogy": true}], "energy_above_that_mixture_meV_per_atom": 82}, "notes_on_the_results": {"notes": ["The formation energy is relative to hcp Mg, ferromagnetic fcc Co (lower in r²SCAN than its usual form), fcc Rh and α-Ga.", "Its electrons could fill whole bands, but these overlap the next by at least 1.59 eV."]}, "run_times": {"relaxation_and_ground_state": ["The learned potential PET-OMat, first guess at the structure, which DFT may not use (4 atoms): 9 s on 4 vCPUs (AMD EPYC).", "r²SCAN single point, 8 runs: from 3 s (4 atoms, 1,024 k-points, light settings) to 1.7 min (8 atoms, 512 k-points, spin-polarised, light settings) on 4 vCPUs (Intel Xeon), summing to 4.0 min.", "r²SCAN single point (16 atoms, 256 k-points, spin-polarised, light settings): 22 s on 16 vCPUs (Intel Xeon).", "r²SCAN relaxation, 3 runs (4 atoms, 9×9×9 k-mesh, spin-polarised, 4 steps): 31 to 59 s each on 4 vCPUs (Intel Xeon), summing to 2.4 min.", "r²SCAN relaxation, 5 runs (spin-polarised): from 29 s (4 atoms, 16×16×16 k-mesh, 4 steps) to 1.9 min (8 atoms, 392 k-points, 6 steps) on 16 vCPUs (Intel Xeon), summing to 6.5 min.", "r²SCAN single point with band energies (8 atoms, 864 k-points, bands at 213 k-points, spin-polarised): 42 s on 16 vCPUs (Intel Xeon).", "Together these used 2.4 vCPU-hours."]}}